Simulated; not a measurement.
{"formula": "Zr2Cu2Ag", "space_group": "P4/mbm", "property": "relaxed structure and formation energy", "method": {"name": "r²SCAN", "program": "dft", "known_error": "On alloys and other crystals with few anions or none in our tests, it missed measured formation enthalpies by 0.05 eV per atom and volumes by 1.5% on average. Its competing phases and elements may have used any of our builds. Put on one zero, their energies agreed within 0.13 meV per atom in nine of ten, but about one magnetic run in fifty ended in another state."}, "notes": ["A learned potential took the relaxation's first steps, and DFT finished it. No distortion of lower symmetry was looked for, except any that an order of spins or orbitals brings, so the crystal may be unstable against one.", "The hull is built from a list of measured and predicted phases of these elements, in the same method. Most of those were relaxed by a learned potential and then loosely by DFT, which in a few left the potential's cell as it was.", "In our tests the cohesive energies of 22 transition metals missed by 0.4 eV per atom on average, and a compound carries its elements' errors in proportion.", "The states at the Fermi level are averaged over about 0.1 eV.", "The formation energy is relative to ω-Zr (lower in r²SCAN than its usual form), fcc Cu and fcc Ag.", "Our list of phases has no other structure of this formula, so none was compared."], "values": {"formation_energy_eV_per_atom": -0.114, "energy_above_hull_meV_per_atom": 44, "cohesive_energy_eV_per_atom": 4.52, "band_gap_eV": 0.0, "states_at_fermi_level_per_eV_per_atom": 0.94, "unenhanced_sommerfeld_coefficient_mJ_per_K2_per_mol_of_atoms": 2.21, "density_g_per_cm3": 8.0, "volume_Å3_per_atom": 17.34, "magnetic_order": "none", "dimensions_of_bonding": 3, "is_polar": false, "nearest_neighbours_Å": {"Cu–Cu": 2.51, "Zr–Cu": 2.68, "Cu–Ag": 2.78}, "neighbours": {"Zr": "6 Cu (2 at 2.68 and 4 at 2.73 Å), 4 Ag at 3.15 Å and 3 Zr (1 at 3.39 and 2 at 3.49 Å)", "Cu": "1 Cu at 2.51 Å, 6 Zr (2 at 2.68 and 4 at 2.73 Å) and 2 Ag at 2.78 Å", "Ag": "4 Cu at 2.78 Å, 8 Zr at 3.15 Å and 2 Ag at 3.49 Å"}, "lowest_mixture_of_other_formulas": [{"formula": "Zr7Cu10", "space_group": "Cmce", "share_of_atoms": 0.486, "formation_energy_eV_per_atom": -0.183, "structure_is_from": "the Materials Project"}, {"formula": "ZrAg", "space_group": "P4/nmm", "share_of_atoms": 0.343, "formation_energy_eV_per_atom": -0.123, "structure_is_from": "the Materials Project"}, {"formula": "ZrCu4Ag", "space_group": "F-43m", "share_of_atoms": 0.171, "formation_energy_eV_per_atom": -0.159, "structure_is_from": "the Materials Project"}], "energy_above_that_mixture_meV_per_atom": 44}, "structure": {"cell": {"a": 7.051, "c": 3.487}, "sites": [["Zr", "4g", 0.1697, 0.6697, 0], ["Cu", "4h", 0.3744, 0.8744, 0.5], ["Ag", "2b", 0, 0, 0.5]], "relaxed_in": "r²SCAN", "before_relaxation": {"source": "a calculated one from the Alexandria database", "space_group": "P4/mbm", "cell": {"a": 7.104, "c": 3.522}, "sites": [["Zr", "4g", 0.1695, 0.6695, 0], ["Cu", "4h", 0.3745, 0.8745, 0.5], ["Ag", "2b", 0, 0, 0.5]]}}, "notes_on_the_results": {"notes": ["No lower state came from starting with parallel or opposed spins."]}, "run_times": {"relaxation_and_ground_state": ["The learned potential PET-MAD, first guess at the structure, which DFT may not use (10 atoms): 13 s on 4 vCPUs (AMD EPYC).", "r²SCAN single point, 15 runs: from 9 s (10 atoms, 180 k-points, light settings) to 2.0 min (20 atoms, 96 k-points, spin-polarised, light settings) on 4 vCPUs, summing to 8.0 min.", "r²SCAN single point, 2 runs (20 atoms, 96 k-points, spin-polarised, light settings): 18 to 20 s each on 16 vCPUs (AMD EPYC).", "r²SCAN relaxation (10 atoms, 216 k-points, 6 steps): 33 s on 4 vCPUs (AMD EPYC).", "r²SCAN single point with band energies (10 atoms, 252 k-points, bands at 148 k-points): 13 s on 16 vCPUs (AMD EPYC).", "Together these used 49 vCPU-minutes."]}}